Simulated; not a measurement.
{"series": "A free film of a compound in the phase tetragonal (P4₂/nmc) with (101) faces, 6 layers of cations thick, at its crystal's own lattice, bare, doped with 1 × (1 Be for the host's cation and 1 O vacancy) in the cell", "what_changes": "the compound", "about": "These values are gathered from the members' own records, and the series may have further members that aren't given here. A pair of members is compared in the methods that have both. The methods disagree on it if two put it in opposite orders, each by more than any stated margin, and it's otherwise too close to tell if one is within that margin. Signs are counted likewise. A percentage is null where the mean size is within the margin. Agreement between methods doesn't show that they're right.", "quantities": [{"quantity": "the segregation energy from the middle to the top layer, in eV for each atom of the first-named dopant", "methods_and_checks": ["Single points, in VASP unless another code is named, on r²SCAN+rVV10 structures that the learned potential PET-MAD searched, at 0 K with static nuclei. One-shot HSE06 is HSE06's energy and levels on r²SCAN+rVV10's orbitals, without self-consistency. Each member is in the lowest form that was found to keep its phase and its dopants' depth, and their sites in those needn't be alike. r²SCAN+rVV10's segregation energies, against 4 estimated from annealed surfaces (Y in ZrO2 and Al2O3, Ca in MgO and Mg in Al2O3): 143% off on average (our mark is 50%), and 3 are too large in size; 4 of 4 have the right sign. This missed our marks. Their trends across dopants, and the solution energies, are unchecked. A search with twice the effort, from another seed, found a lower form, by over 0.05 eV a cell, in 3 of 35 of the dopants' depths that keep their phase. The largest gain was 1.05 eV a cell, or 70% of their mean solution energy."], "members": [{"member": "HfO2", "note": "Its record lists doubts. With the dopants in the middle, it was found to keep its phase only in another form than like films', far above one that doesn't, so no value here counts from there. With the dopants in the middle, the bonds of a face's layer change by 0.35 Å, though the film passes our mark, so the values that count from it include that rearrangement."}, {"member": "ZrO2", "note": "Its record lists doubts.", "r²SCAN+rVV10": -1.562, "r²SCAN": -1.485, "PBEsol": -1.388, "LDA": -1.581, "one-shot HSE06": -1.569}, {"member": "Hf0.5Zr0.5O2", "note": "Its record lists doubts. With the dopants in the middle, the bonds of a face's layer change by 0.34 Å, though the film passes our mark, so the values that count from it include that rearrangement.", "r²SCAN+rVV10": -1.528, "r²SCAN": -1.435, "PBEsol": -1.333, "LDA": -1.536, "one-shot HSE06": -1.486}], "agreement": {"margin": 0.03, "all methods": {"on_each_member's_sign": {"agree": 2, "disagree": 0}, "on_each_pair's_order": {"agree": 1, "disagree": 0}}, "r²SCAN against r²SCAN+rVV10": {"on_each_member's_sign": {"agree": 2, "disagree": 0}, "on_each_pair's_order": {"agree": 1, "disagree": 0}, "mean_difference": 0.085, "mean_absolute_difference_as_percent_of_the_mean_size": 5.5, "mean_absolute_difference_in_changes_between_members_as_percent_of_their_mean_size": 47.1}, "PBEsol against r²SCAN+rVV10": {"on_each_member's_sign": {"agree": 2, "disagree": 0}, "on_each_pair's_order": {"agree": 1, "disagree": 0}, "mean_difference": 0.185, "mean_absolute_difference_as_percent_of_the_mean_size": 11.9, "mean_absolute_difference_in_changes_between_members_as_percent_of_their_mean_size": 61.8}, "LDA against r²SCAN+rVV10": {"on_each_member's_sign": {"agree": 2, "disagree": 0}, "on_each_pair's_order": {"agree": 1, "disagree": 0}, "mean_difference": -0.0135, "mean_absolute_difference_as_percent_of_the_mean_size": 0.9, "mean_absolute_difference_in_changes_between_members_as_percent_of_their_mean_size": 32.4}, "one-shot HSE06 against r²SCAN+rVV10": {"on_each_member's_sign": {"agree": 2, "disagree": 0}, "on_each_pair's_order": {"agree": 1, "disagree": 0}, "mean_difference": 0.0175, "mean_absolute_difference_as_percent_of_the_mean_size": 1.6, "mean_absolute_difference_in_changes_between_members_as_percent_of_their_mean_size": 144.1}}}, {"quantity": "the segregation energy from the middle to the second layer, in eV for each atom of the first-named dopant", "methods_and_checks": ["Single points, in VASP unless another code is named, on r²SCAN+rVV10 structures that the learned potential PET-MAD searched, at 0 K with static nuclei. One-shot HSE06 is HSE06's energy and levels on r²SCAN+rVV10's orbitals, without self-consistency. Each member is in the lowest form that was found to keep its phase and its dopants' depth, and their sites in those needn't be alike. r²SCAN+rVV10's segregation energies, against 4 estimated from annealed surfaces (Y in ZrO2 and Al2O3, Ca in MgO and Mg in Al2O3): 143% off on average (our mark is 50%), and 3 are too large in size; 4 of 4 have the right sign. This missed our marks. Their trends across dopants, and the solution energies, are unchecked. A search with twice the effort, from another seed, found a lower form, by over 0.05 eV a cell, in 3 of 35 of the dopants' depths that keep their phase. The largest gain was 1.05 eV a cell, or 70% of their mean solution energy."], "members": [{"member": "HfO2", "note": "Its record lists doubts. With the dopants in the middle, it was found to keep its phase only in another form than like films', far above one that doesn't, so no value here counts from there. With the dopants in the middle, the bonds of a face's layer change by 0.35 Å, though the film passes our mark, so the values that count from it include that rearrangement."}, {"member": "ZrO2", "note": "Its record lists doubts.", "r²SCAN+rVV10": -0.927, "r²SCAN": -0.885, "PBEsol": -0.943, "LDA": -1.105, "one-shot HSE06": -0.998}, {"member": "Hf0.5Zr0.5O2", "note": "Its record lists doubts. With the dopants in the middle, the bonds of a face's layer change by 0.34 Å, though the film passes our mark, so the values that count from it include that rearrangement.", "r²SCAN+rVV10": -0.97, "r²SCAN": -0.922, "PBEsol": -0.939, "LDA": -1.131, "one-shot HSE06": -1.001}], "agreement": {"margin": 0.03, "all methods": {"on_each_member's_sign": {"agree": 2, "disagree": 0}, "on_each_pair's_order": {"agree": 0, "disagree": 0, "too_close_to_tell": 1}}, "r²SCAN against r²SCAN+rVV10": {"on_each_member's_sign": {"agree": 2, "disagree": 0}, "on_each_pair's_order": {"agree": 1, "disagree": 0}, "mean_difference": 0.045, "mean_absolute_difference_as_percent_of_the_mean_size": 4.7, "mean_absolute_difference_in_changes_between_members_as_percent_of_their_mean_size": 14.0}, "PBEsol against r²SCAN+rVV10": {"on_each_member's_sign": {"agree": 2, "disagree": 0}, "on_each_pair's_order": {"agree": 0, "disagree": 0, "too_close_to_tell": 1}, "mean_difference": 0.0075, "mean_absolute_difference_as_percent_of_the_mean_size": 2.5, "mean_absolute_difference_in_changes_between_members_as_percent_of_their_mean_size": 109.3}, "LDA against r²SCAN+rVV10": {"on_each_member's_sign": {"agree": 2, "disagree": 0}, "on_each_pair's_order": {"agree": 0, "disagree": 0, "too_close_to_tell": 1}, "mean_difference": -0.169, "mean_absolute_difference_as_percent_of_the_mean_size": 17.9, "mean_absolute_difference_in_changes_between_members_as_percent_of_their_mean_size": 39.5}, "one-shot HSE06 against r²SCAN+rVV10": {"on_each_member's_sign": {"agree": 2, "disagree": 0}, "on_each_pair's_order": {"agree": 0, "disagree": 0, "too_close_to_tell": 1}, "mean_difference": -0.051, "mean_absolute_difference_as_percent_of_the_mean_size": 5.4, "mean_absolute_difference_in_changes_between_members_as_percent_of_their_mean_size": 93.0}}}, {"quantity": "the segregation energy from the second to the top layer, in eV for each atom of the first-named dopant", "methods_and_checks": ["Single points, in VASP unless another code is named, on r²SCAN+rVV10 structures that the learned potential PET-MAD searched, at 0 K with static nuclei. One-shot HSE06 is HSE06's energy and levels on r²SCAN+rVV10's orbitals, without self-consistency. Each member is in the lowest form that was found to keep its phase and its dopants' depth, and their sites in those needn't be alike. r²SCAN+rVV10's segregation energies, against 4 estimated from annealed surfaces (Y in ZrO2 and Al2O3, Ca in MgO and Mg in Al2O3): 143% off on average (our mark is 50%), and 3 are too large in size; 4 of 4 have the right sign. This missed our marks. Their trends across dopants, and the solution energies, are unchecked. A search with twice the effort, from another seed, found a lower form, by over 0.05 eV a cell, in 3 of 35 of the dopants' depths that keep their phase. The largest gain was 1.05 eV a cell, or 70% of their mean solution energy."], "members": [{"member": "HfO2", "note": "Its record lists doubts. With the dopants in the middle, it was found to keep its phase only in another form than like films', far above one that doesn't, so no value here counts from there. With the dopants in the middle, the bonds of a face's layer change by 0.35 Å, though the film passes our mark, so the values that count from it include that rearrangement.", "r²SCAN+rVV10": -0.575, "r²SCAN": -0.531, "PBEsol": -0.406, "LDA": -0.387, "one-shot HSE06": -0.479}, {"member": "ZrO2", "note": "Its record lists doubts.", "r²SCAN+rVV10": -0.635, "r²SCAN": -0.6, "PBEsol": -0.445, "LDA": -0.476, "one-shot HSE06": -0.571}, {"member": "Hf0.5Zr0.5O2", "note": "Its record lists doubts. With the dopants in the middle, the bonds of a face's layer change by 0.34 Å, though the film passes our mark, so the values that count from it include that rearrangement.", "r²SCAN+rVV10": -0.557, "r²SCAN": -0.513, "PBEsol": -0.394, "LDA": -0.406, "one-shot HSE06": -0.485}], "agreement": {"margin": 0.03, "all methods": {"on_each_member's_sign": {"agree": 3, "disagree": 0}, "on_each_pair's_order": {"agree": 2, "disagree": 0, "too_close_to_tell": 1}}, "r²SCAN against r²SCAN+rVV10": {"on_each_member's_sign": {"agree": 3, "disagree": 0}, "on_each_pair's_order": {"agree": 2, "disagree": 0, "too_close_to_tell": 1}, "mean_difference": 0.041, "mean_absolute_difference_as_percent_of_the_mean_size": 7.0, "mean_absolute_difference_in_changes_between_members_as_percent_of_their_mean_size": 11.5}, "PBEsol against r²SCAN+rVV10": {"on_each_member's_sign": {"agree": 3, "disagree": 0}, "on_each_pair's_order": {"agree": 2, "disagree": 0, "too_close_to_tell": 1}, "mean_difference": 0.174, "mean_absolute_difference_as_percent_of_the_mean_size": 29.5, "mean_absolute_difference_in_changes_between_members_as_percent_of_their_mean_size": 34.6}, "LDA against r²SCAN+rVV10": {"on_each_member's_sign": {"agree": 3, "disagree": 0}, "on_each_pair's_order": {"agree": 2, "disagree": 0, "too_close_to_tell": 1}, "mean_difference": 0.166, "mean_absolute_difference_as_percent_of_the_mean_size": 28.2, "mean_absolute_difference_in_changes_between_members_as_percent_of_their_mean_size": 47.4}, "one-shot HSE06 against r²SCAN+rVV10": {"on_each_member's_sign": {"agree": 3, "disagree": 0}, "on_each_pair's_order": {"agree": 2, "disagree": 0, "too_close_to_tell": 1}, "mean_difference": 0.0773, "mean_absolute_difference_as_percent_of_the_mean_size": 13.1, "mean_absolute_difference_in_changes_between_members_as_percent_of_their_mean_size": 41.0}}}, {"quantity": "the solution energy in the middle, against the dopants' and the host's own compounds, in eV for each atom of the first-named dopant", "methods_and_checks": ["Single points, in VASP unless another code is named, on r²SCAN+rVV10 structures that the learned potential PET-MAD searched, at 0 K with static nuclei. One-shot HSE06 is HSE06's energy and levels on r²SCAN+rVV10's orbitals, without self-consistency. Each member is in the lowest form that was found to keep its phase and its dopants' depth, and their sites in those needn't be alike. r²SCAN+rVV10's segregation energies, against 4 estimated from annealed surfaces (Y in ZrO2 and Al2O3, Ca in MgO and Mg in Al2O3): 143% off on average (our mark is 50%), and 3 are too large in size; 4 of 4 have the right sign. This missed our marks. Their trends across dopants, and the solution energies, are unchecked. A search with twice the effort, from another seed, found a lower form, by over 0.05 eV a cell, in 3 of 35 of the dopants' depths that keep their phase. The largest gain was 1.05 eV a cell, or 70% of their mean solution energy."], "members": [{"member": "HfO2", "note": "Its record lists doubts. With the dopants in the middle, it was found to keep its phase only in another form than like films', far above one that doesn't, so no value here counts from there. With the dopants in the middle, the bonds of a face's layer change by 0.35 Å, though the film passes our mark, so the values that count from it include that rearrangement."}, {"member": "ZrO2", "note": "Its record lists doubts.", "r²SCAN+rVV10": 2.735, "r²SCAN": 2.511, "PBEsol": 2.403, "LDA": 2.79, "one-shot HSE06": 2.409}, {"member": "Hf0.5Zr0.5O2", "note": "Its record lists doubts. With the dopants in the middle, the bonds of a face's layer change by 0.34 Å, though the film passes our mark, so the values that count from it include that rearrangement.", "r²SCAN+rVV10": 2.584, "r²SCAN": 2.347, "PBEsol": 2.272, "LDA": 2.644, "one-shot HSE06": 2.241}], "agreement": {"margin": 0.03, "all methods": {"on_each_member's_sign": {"agree": 2, "disagree": 0}, "on_each_pair's_order": {"agree": 1, "disagree": 0}}, "r²SCAN against r²SCAN+rVV10": {"on_each_member's_sign": {"agree": 2, "disagree": 0}, "on_each_pair's_order": {"agree": 1, "disagree": 0}, "mean_difference": -0.23, "mean_absolute_difference_as_percent_of_the_mean_size": 8.7, "mean_absolute_difference_in_changes_between_members_as_percent_of_their_mean_size": 8.6}, "PBEsol against r²SCAN+rVV10": {"on_each_member's_sign": {"agree": 2, "disagree": 0}, "on_each_pair's_order": {"agree": 1, "disagree": 0}, "mean_difference": -0.322, "mean_absolute_difference_as_percent_of_the_mean_size": 12.1, "mean_absolute_difference_in_changes_between_members_as_percent_of_their_mean_size": 13.2}, "LDA against r²SCAN+rVV10": {"on_each_member's_sign": {"agree": 2, "disagree": 0}, "on_each_pair's_order": {"agree": 1, "disagree": 0}, "mean_difference": 0.0575, "mean_absolute_difference_as_percent_of_the_mean_size": 2.2, "mean_absolute_difference_in_changes_between_members_as_percent_of_their_mean_size": 3.3}, "one-shot HSE06 against r²SCAN+rVV10": {"on_each_member's_sign": {"agree": 2, "disagree": 0}, "on_each_pair's_order": {"agree": 1, "disagree": 0}, "mean_difference": -0.335, "mean_absolute_difference_as_percent_of_the_mean_size": 12.6, "mean_absolute_difference_in_changes_between_members_as_percent_of_their_mean_size": 11.3}}}, {"quantity": "the solution energy in the top layer, against the dopants' and the host's own compounds, in eV for each atom of the first-named dopant", "methods_and_checks": ["Single points, in VASP unless another code is named, on r²SCAN+rVV10 structures that the learned potential PET-MAD searched, at 0 K with static nuclei. One-shot HSE06 is HSE06's energy and levels on r²SCAN+rVV10's orbitals, without self-consistency. Each member is in the lowest form that was found to keep its phase and its dopants' depth, and their sites in those needn't be alike. r²SCAN+rVV10's segregation energies, against 4 estimated from annealed surfaces (Y in ZrO2 and Al2O3, Ca in MgO and Mg in Al2O3): 143% off on average (our mark is 50%), and 3 are too large in size; 4 of 4 have the right sign. This missed our marks. Their trends across dopants, and the solution energies, are unchecked. A search with twice the effort, from another seed, found a lower form, by over 0.05 eV a cell, in 3 of 35 of the dopants' depths that keep their phase. The largest gain was 1.05 eV a cell, or 70% of their mean solution energy."], "members": [{"member": "HfO2", "note": "Its record lists doubts. With the dopants in the middle, it was found to keep its phase only in another form than like films', far above one that doesn't, so no value here counts from there. With the dopants in the middle, the bonds of a face's layer change by 0.35 Å, though the film passes our mark, so the values that count from it include that rearrangement.", "r²SCAN+rVV10": 1.014, "r²SCAN": 0.859, "PBEsol": 0.924, "LDA": 1.088, "one-shot HSE06": 0.722}, {"member": "ZrO2", "note": "Its record lists doubts.", "r²SCAN+rVV10": 1.173, "r²SCAN": 1.025, "PBEsol": 1.015, "LDA": 1.209, "one-shot HSE06": 0.84}, {"member": "Hf0.5Zr0.5O2", "note": "Its record lists doubts. With the dopants in the middle, the bonds of a face's layer change by 0.34 Å, though the film passes our mark, so the values that count from it include that rearrangement.", "r²SCAN+rVV10": 1.056, "r²SCAN": 0.911, "PBEsol": 0.939, "LDA": 1.108, "one-shot HSE06": 0.756}], "agreement": {"margin": 0.03, "all methods": {"on_each_member's_sign": {"agree": 3, "disagree": 0}, "on_each_pair's_order": {"agree": 2, "disagree": 0, "too_close_to_tell": 1}}, "r²SCAN against r²SCAN+rVV10": {"on_each_member's_sign": {"agree": 3, "disagree": 0}, "on_each_pair's_order": {"agree": 3, "disagree": 0}, "mean_difference": -0.149, "mean_absolute_difference_as_percent_of_the_mean_size": 13.8, "mean_absolute_difference_in_changes_between_members_as_percent_of_their_mean_size": 6.3}, "PBEsol against r²SCAN+rVV10": {"on_each_member's_sign": {"agree": 3, "disagree": 0}, "on_each_pair's_order": {"agree": 2, "disagree": 0, "too_close_to_tell": 1}, "mean_difference": -0.122, "mean_absolute_difference_as_percent_of_the_mean_size": 11.3, "mean_absolute_difference_in_changes_between_members_as_percent_of_their_mean_size": 42.8}, "LDA against r²SCAN+rVV10": {"on_each_member's_sign": {"agree": 3, "disagree": 0}, "on_each_pair's_order": {"agree": 2, "disagree": 0, "too_close_to_tell": 1}, "mean_difference": 0.054, "mean_absolute_difference_as_percent_of_the_mean_size": 5.0, "mean_absolute_difference_in_changes_between_members_as_percent_of_their_mean_size": 23.9}, "one-shot HSE06 against r²SCAN+rVV10": {"on_each_member's_sign": {"agree": 3, "disagree": 0}, "on_each_pair's_order": {"agree": 3, "disagree": 0}, "mean_difference": -0.308, "mean_absolute_difference_as_percent_of_the_mean_size": 28.5, "mean_absolute_difference_in_changes_between_members_as_percent_of_their_mean_size": 25.8}}}, {"quantity": "the change in the top's vacuum level over the bottom's, with the dopants in the top layer, in eV", "methods_and_checks": ["Single points, in VASP unless another code is named, on r²SCAN+rVV10 structures that the learned potential PET-MAD searched, at 0 K with static nuclei. One-shot HSE06 is HSE06's energy and levels on r²SCAN+rVV10's orbitals, without self-consistency. Each member is in the lowest form that was found to keep its phase and its dopants' depth, and their sites in those needn't be alike. It hasn't been checked against measurements. A search with twice the effort, from another seed, found a lower form, by over 0.05 eV a cell, in 3 of 35 of the dopants' depths that keep their phase. The largest gain was 1.05 eV a cell, or 70% of their mean solution energy. A doped film often has several nearly tied forms, and which is lowest can change the vacuum's step by 1 eV, or as much as its whole size."], "members": [{"member": "HfO2", "note": "Its record lists doubts. With the dopants in the middle, it was found to keep its phase only in another form than like films', far above one that doesn't, so no value here counts from there. With the dopants in the middle, the bonds of a face's layer change by 0.35 Å, though the film passes our mark, so the values that count from it include that rearrangement.", "r²SCAN+rVV10": 0.08, "r²SCAN": 0.08, "PBEsol": 0.04, "LDA": 0.04}, {"member": "ZrO2", "note": "Its record lists doubts.", "r²SCAN+rVV10": -0.09, "r²SCAN": -0.09, "PBEsol": -0.12, "LDA": -0.11}, {"member": "Hf0.5Zr0.5O2", "note": "Its record lists doubts. With the dopants in the middle, the bonds of a face's layer change by 0.34 Å, though the film passes our mark, so the values that count from it include that rearrangement.", "r²SCAN+rVV10": -0.07, "r²SCAN": -0.06, "PBEsol": -0.09, "LDA": -0.1}], "agreement": {"margin": 0.05, "all methods": {"on_each_member's_sign": {"agree": 2, "disagree": 0, "too_close_to_tell": 1}, "on_each_pair's_order": {"agree": 2, "disagree": 0, "too_close_to_tell": 1}}, "r²SCAN against r²SCAN+rVV10": {"on_each_member's_sign": {"agree": 3, "disagree": 0}, "on_each_pair's_order": {"agree": 2, "disagree": 0, "too_close_to_tell": 1}, "mean_difference": 0.00333, "mean_absolute_difference_as_percent_of_the_mean_size": 4.2, "mean_absolute_difference_in_changes_between_members_as_percent_of_their_mean_size": 5.9}, "PBEsol against r²SCAN+rVV10": {"on_each_member's_sign": {"agree": 2, "disagree": 0, "too_close_to_tell": 1}, "on_each_pair's_order": {"agree": 2, "disagree": 0, "too_close_to_tell": 1}, "mean_difference": -0.03, "mean_absolute_difference_as_percent_of_the_mean_size": 37.5, "mean_absolute_difference_in_changes_between_members_as_percent_of_their_mean_size": 11.8}, "LDA against r²SCAN+rVV10": {"on_each_member's_sign": {"agree": 2, "disagree": 0, "too_close_to_tell": 1}, "on_each_pair's_order": {"agree": 2, "disagree": 0, "too_close_to_tell": 1}, "mean_difference": -0.03, "mean_absolute_difference_as_percent_of_the_mean_size": 37.5, "mean_absolute_difference_in_changes_between_members_as_percent_of_their_mean_size": 11.8}}}]}